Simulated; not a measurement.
{"property": "migration barrier, by several methods", "host": "Ga2O3", "host_structure": "β-phase", "defect": "interstitial Mn", "charge": 3, "unpaired_electrons": 4, "definition": "The highest point of the lowest path that was found on which the guest can travel without end in at least one direction, counted from the defect's lowest form (a form is a relaxed local minimum), at a fixed charge and spin. As for diffusion in equilibrium, the path needn't pass through that form, though a guest that starts there has to get out of it first. The guest may take a host atom's site while that atom stays beside it (within 3.3 Å for the lowest form, unless the path has a lower one, and about 4.5 Å on the way, or 0.3 Å more in the larger cell). It leaves out the energy to form the defect, and any trapping at others. That path is r²SCAN's, for travel along [0 1 0]. A rough first look in r²SCAN tried the charges +3, +2, +1 and 0. This one was taken as the lowest of those over part of the gap. It needn't be the stable one at a given Fermi level.", "in_every_method": "The structures are r²SCAN's, in fixed supercells on the host's r²SCAN lattice, and the other methods' values are at those. A method shares the doubts of those that it builds on. There is no zero-point, thermal or spin–orbit term, and the two functionals have no added dispersion term. The number of unpaired electrons is held. A charged cell has a uniform background, and no correction, which would nearly cancel in a barrier.", "check_against_measurements": "The only measured barriers of interstitials in oxides were of H, Li and He in TiO₂, SnO₂ and In₂O₃. The methods agreed far better with each other than with those. The search can miss a lower form or path, which no later method would mend, and a measured barrier can include trapping or be along a harder direction.", "methods": [{"method": "r²SCAN", "program": "dft", "how": "Plane-wave PAW DFT, on the host's r²SCAN lattice, with the supercell fixed and all atoms free. Forms were relaxed from many starts and joined by climbing-image elastic bands, in r²SCAN at 420 eV, in 90 sites with one mean-value k-point. The search then went on from its low forms and hops in 240 sites with one mean-value k-point. In all it took 222 relaxations and 218 bands in r²SCAN. r²SCAN's barrier is from single points on the deciding structures, at 520 eV with 2×2×2 k-points. Those runs were made earlier, and aren't among the times below.", "known_error": "It missed 5 measured barriers in oxides by 0.42 eV on average (at worst 1.16 too low).", "barrier_eV": 0.6}, {"method": "HSE06", "program": "dft", "how": "r²SCAN's value, plus the change from r²SCAN to HSE06 in self-consistent single points, in 90 sites at 520 eV with one mean-value k-point.", "known_error": "It missed 5 measured barriers in oxides by 0.44 eV on average (at worst 1.17 too low).", "barrier_eV": 0.57}, {"method": "RPA+ on r²SCAN's orbitals", "program": "dft", "how": "r²SCAN's value, plus the change from r²SCAN to exact exchange with random-phase correlation and a local short-range correction, evaluated once on r²SCAN's orbitals. That is for the whole cell of 90 sites at 500 eV, without the cores' correlation, at the one k-point (½, ½, 0).", "known_error": "It missed 5 measured barriers in oxides by 0.47 eV on average (at worst 1.16 too low). Another k-point moved its change by up to 0.24 eV in a test with a small gap, and by 0.03 or less in four others.", "barrier_eV": 0.6, "each_run_with_its_scf": ["31.6 minutes on 32 vCPUs, with 29 GiB", "31.0 minutes on 32 vCPUs, with 29 GiB"]}, {"method": "RPA+ on HSE06's orbitals", "program": "dft", "how": "HSE06's value, plus the change from HSE06 to exact exchange with random-phase correlation and a local short-range correction, evaluated once on HSE06's orbitals. That is for the whole cell of 90 sites at 500 eV, without the cores' correlation, at the one k-point (½, ½, 0).", "known_error": "It missed 5 measured barriers in oxides by 0.47 eV on average (at worst 1.16 too low). Other k-points moved its change by up to 0.05 eV in five hops in Si and Ge.", "barrier_eV": 0.59, "each_run_with_its_scf": ["43.2 minutes on 60 vCPUs, with 42 GiB", "46.8 minutes on 60 vCPUs, with 42 GiB"]}, {"method": "CCSD(T) embedded in RPA+", "program": "dft", "how": "The value in RPA+ on HSE06's orbitals, plus the change when coupled cluster with singles, doubles and perturbative triples replaces it for a region around the defect, in the same cell and at the same k-point. It keeps about 8 to 11 virtual natural orbitals for each occupied one, with an MP2 correction for more. The rest of the crystal stays in RPA+.", "known_error": "It missed 5 measured barriers in oxides by 0.46 eV on average (at worst 1.13 too low). A larger region or more virtual orbitals moved it by up to 0.03 eV in five simple closed-shell hops.", "why_null": "It wasn't run, since a region of whole shells, with all the nearest neighbours of the atoms that change, would have over about 33 occupied orbitals, the limit that was set for these machines' memory.", "barrier_eV": null}], "structures": {"about": "r²SCAN's places in the smaller cell, in Å, of the atoms near the change, at the minimum and then at the saddle, where like atoms are paired by nearness. The saddle needn't lie beside the minimum, so the arrows needn't show a single hop, and an atom's periodic image may be nearer to the guest than the place that is shown.", "unit_cell_ang": [[12.255, 0.0, 0.0], [0.0, 3.039, 0.0], [-1.386, 0.0, 5.64]], "supercell_ang": [[0.0, -9.117, 0.0], [7.513, -4.558, -5.64], [10.869, 0.0, 5.64]], "atoms": ["Mn 0.00 0.00 0.00 → 0.07 0.26 -2.21", "Ga -4.74 0.00 1.92 → -3.64 -0.06 1.31", "Ga -1.89 0.00 1.70 → -0.46 0.03 0.67", "Ga 1.21 1.58 -2.20 → 2.22 1.71 -2.84", "O 2.15 3.16 -1.92 → 2.18 3.07 -1.67", "O 0.62 1.52 -3.91 → 0.64 1.39 -3.77", "O -3.18 0.00 2.97 → -3.08 -0.02 3.05", "O -4.65 -1.52 0.91 → -4.65 -1.68 1.14", "O -4.65 1.51 0.91 → -4.63 1.47 1.01", "O -1.96 0.00 -0.15 → -2.37 -0.05 -0.05", "O 1.59 0.00 0.94 → 1.47 0.01 0.97", "O 2.04 0.00 -1.75 → 1.98 0.12 -1.80", "O -0.81 1.50 1.90 → -0.84 1.54 1.84", "O -0.81 -1.50 1.90 → -0.76 -1.57 1.74", "O -1.71 0.00 -2.62 → -1.75 0.08 -2.68", "O -0.11 -1.71 -0.84 → -0.19 -1.21 -1.03", "O -0.10 1.71 -0.84 → -0.38 1.52 -0.70", "O -6.69 0.00 1.83 → -6.84 -0.06 1.79", "O 4.28 1.54 -2.60 → 4.16 1.48 -2.65", "O -5.37 1.40 3.72 → -5.38 1.34 4.00", "O 0.63 -1.52 -3.91 → 0.77 -1.51 -3.87", "O 2.91 0.00 -4.67 → 2.92 0.05 -4.64", "Ga 3.87 1.54 -4.40 → 4.13 1.46 -4.54", "Ga 1.20 -1.59 -2.20 → 1.79 -1.65 -2.37", "Ga -6.62 0.00 3.71 → -6.46 -0.09 3.59", "Ga 4.02 2.98 -1.33 → 4.08 3.12 -1.33", "Ga -6.55 -1.59 0.50 → -6.59 -1.50 0.53", "Ga -6.55 1.59 0.50 → -6.53 1.47 0.60", "Ga -2.10 1.56 -1.52 → -2.23 1.62 -1.34", "Ga -2.10 -1.56 -1.52 → -2.11 -1.52 -1.48", "Ga 4.01 0.00 -1.46 → 4.04 -0.01 -1.30", "Ga -0.44 3.05 0.70 → -0.40 3.00 0.63", "Ga -0.20 -1.54 3.68 → -0.27 -1.53 3.54", "Ga -0.20 1.54 3.68 → -0.27 1.51 3.58", "Ga -3.64 3.01 1.24 → -3.64 3.02 1.20", "Ga -3.49 1.58 4.31 → -3.46 1.44 4.26", "Ga 1.01 0.00 -5.05 → 1.02 -0.04 -5.16", "O -6.35 0.00 -0.77 → -6.35 -0.02 -0.77", "Ga -0.44 -3.05 0.70 → -0.33 -3.14 0.70", "Ga 2.54 -1.55 1.28 → 2.46 -1.50 1.27", "Ga 2.54 1.55 1.28 → 2.46 1.52 1.23", "O 3.84 1.52 -0.04 → 3.85 1.51 -0.04", "Ga -2.19 0.00 -4.40 → -2.27 0.02 -4.50"]}, "run_times": ["r²SCAN single point, in the DFT code, 2 runs (91 atoms): 17 s each on 16 vCPUs (AMD EPYC).", "HSE06 single point, in the DFT code, 2 runs (91 atoms): 113 to 115 s each on 16 vCPUs (AMD EPYC).", "RPA+ single point on r²SCAN's orbitals, in the DFT code, 2 runs (91 atoms): 1,860 to 1,898 s each on 32 vCPUs (AMD EPYC).", "RPA+ single point on HSE06's orbitals, in the DFT code, 2 runs (91 atoms): 2,594 to 2,811 s each on 60 vCPUs (Intel Xeon)."]}